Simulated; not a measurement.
{"formula": "CdZn2(BO3)2", "space_group": "P1", "property": "relaxed structure and formation energy", "method": {"name": "r²SCAN", "program": "dft", "known_error": "On oxides and halides in our tests, it missed measured formation enthalpies by 0.07 eV per atom and volumes by 1% on average. Its competing phases and elements may have used any of our builds. Put on one zero, their energies agreed within 0.13 meV per atom in nine of ten, but about one magnetic run in fifty ended in another state."}, "notes": ["The hull is built from a list of measured and predicted phases of these elements, in the same method. Most of those were relaxed by a learned potential and then loosely by DFT, which in a few left the potential's cell as it was.", "A label such as Cd1 counts that element's sites, in the structure's order.", "Our list of phases has no other structure of this formula, so none was compared.", "The relaxed crystal is itself among the listed phases, one from the Materials Project.", "The gap in r²SCAN is typically 20 to 30% too narrow, by our tests."], "caution": "Some of these results are doubtful; see the notes after them.", "values": {"formation_energy_eV_per_atom": -2.011, "energy_above_hull_meV_per_atom": 32, "cohesive_energy_eV_per_atom": 5.05, "band_gap_eV": 2.82, "gap_is_direct": true, "least_direct_gap_eV": 2.82, "density_g_per_cm3": 4.9, "volume_Å3_per_atom": 11.12, "magnetic_order": "none", "dimensions_of_bonding": 3, "is_polar": true, "nearest_neighbours_Å": {"B–O": 1.36, "Zn–O": 1.92, "Cd–O": 2.16}, "neighbours": {"Cd1": "5 O at 2.16 to 2.55 Å [CdO₅ square pyramid]", "Cd2": "6 O (5 at 2.18 to 2.46 and 1 at 2.80 Å) [1 more O at 3.01 Å]", "Zn1 and Zn2": "4 O at 1.92 to 2.05 Å [ZnO₄, with angles of 94 to 128°]", "Zn3 and Zn4": "4 O at 1.95 to 2.03 Å [ZnO₄, with angles of 89 to 132°]", "B1, B2, B3 and B4": "3 O at 1.36 to 1.39 Å", "O1, O2, O6, O7 and O8": "1 B at 1.36 to 1.37 Å, 1 Zn at 1.92 to 2.03 Å and 1 Cd at 2.17 to 2.24 Å", "O3": "1 B at 1.38 Å, 1 Zn at 2.05 Å and 2 Cd at 2.16 and 2.80 Å", "O4 and O12": "1 B at 1.39 Å, 1 Zn at 1.94 to 1.97 Å (B–O–Zn 120 to 124°) and 2 Cd at 2.29 to 2.55 Å", "O5, O9, O10 and O11": "1 B at 1.38 to 1.39 Å and 2 Zn at 1.95 to 2.03 Å"}, "shortest_distances_of_other_pairs_Å": {"Cd–B": 2.85, "Zn–Zn": 3.16, "Cd–Zn": 3.26, "Cd–Cd": 3.64}, "lowest_mixture_of_other_formulas": [{"formula": "Zn4B6O13", "space_group": "I-43m", "share_of_atoms": 0.465, "formation_energy_eV_per_atom": -2.308, "structure_is_from": "the Materials Project"}, {"formula": "Cd3(BO3)2", "space_group": "Pnnm", "share_of_atoms": 0.333, "formation_energy_eV_per_atom": -1.921, "structure_is_from": "the Materials Project"}, {"formula": "ZnO", "space_group": "P6_3mc", "share_of_atoms": 0.202, "formation_energy_eV_per_atom": -1.636, "structure_is_from": "the Materials Project"}], "energy_above_that_mixture_meV_per_atom": 32}, "structure": {"cell": {"a": 6.121, "b": 6.2, "c": 6.626, "alpha": 80.09, "beta": 81.93, "gamma": 84.8}, "sites": [["Cd", "1a", 0, 0, 0], ["Cd", "1a", 0.2965, 0.3002, 0.2889], ["Zn", "1a", 0.1722, 0.4855, 0.7982], ["Zn", "1a", 0.4791, 0.7947, 0.2081], ["Zn", "1a", 0.6784, 0.5868, 0.7007], ["Zn", "1a", 0.835, 0.094, 0.5127], ["B", "1a", 0.0334, 0.6751, 0.4], ["B", "1a", 0.299, 0.9043, 0.6152], ["B", "1a", 0.5348, 0.1624, 0.8749], ["B", "1a", 0.793, 0.4227, 0.1317], ["O", "1a", 0.0993, 0.0115, 0.6711], ["O", "1a", 0.1122, 0.4877, 0.5173], ["O", "1a", 0.1522, 0.7451, 0.2109], ["O", "1a", 0.326, 0.239, 0.9546], ["O", "1a", 0.3772, 0.7237, 0.7473], ["O", "1a", 0.4189, 0.9751, 0.4283], ["O", "1a", 0.5963, 0.4953, 0.2298], ["O", "1a", 0.6395, 0.9865, 0.985], ["O", "1a", 0.6355, 0.2682, 0.6891], ["O", "1a", 0.8371, 0.7804, 0.4712], ["O", "1a", 0.8674, 0.5161, 0.9315], ["O", "1a", 0.9185, 0.2475, 0.2294]], "relaxed_in": "r²SCAN", "before_relaxation": {"source": "a calculated one from the Materials Project", "space_group": "P1", "cell": {"a": 6.325, "b": 6.428, "c": 6.566, "alpha": 80.26, "beta": 81.59, "gamma": 82.93}, "sites": [["Cd", "1a", 0, 0, 0], ["Cd", "1a", 0.3626, 0.3208, 0.2982], ["Zn", "1a", 0.1945, 0.5036, 0.7978], ["Zn", "1a", 0.4926, 0.8192, 0.1833], ["Zn", "1a", 0.7008, 0.6096, 0.6849], ["Zn", "1a", 0.8765, 0.1144, 0.5041], ["B", "1a", 0.0628, 0.6898, 0.3935], ["B", "1a", 0.3227, 0.9171, 0.6086], ["B", "1a", 0.5608, 0.19, 0.8619], ["B", "1a", 0.8173, 0.4436, 0.1197], ["O", "1a", 0.1308, 0.0315, 0.6703], ["O", "1a", 0.1372, 0.4998, 0.507], ["O", "1a", 0.1791, 0.7589, 0.2023], ["O", "1a", 0.3672, 0.2781, 0.9555], ["O", "1a", 0.3966, 0.7331, 0.7336], ["O", "1a", 0.4409, 0.9868, 0.4199], ["O", "1a", 0.6316, 0.5291, 0.2265], ["O", "1a", 0.6521, 0.9975, 0.9558], ["O", "1a", 0.6664, 0.2923, 0.6781], ["O", "1a", 0.874, 0.8008, 0.4689], ["O", "1a", 0.8916, 0.5411, 0.9209], ["O", "1a", 0.9261, 0.2558, 0.209]]}}, "notes_on_the_results": {"notes": ["DFT reaches this structure both by itself and after a learned potential has taken the relaxation's first steps. No distortion of lower symmetry was looked for, except any that an order of spins or orbitals brings, so the crystal may be unstable against one.", "The crystal's relaxation moved far from the starting structure.", "Through its 5 O, Cd1 shares an edge with 1 Cd, and corners with 1 Cd (Cd–O–Cd 145°), 5 Zn and 5 B. Through its 6 O, Cd2 shares edges with 1 Cd, 1 Zn and 1 B, and corners with 1 Cd (Cd–O–Cd 145°), 4 Zn and 4 B. Through their 4 O, Zn1 and Zn4 each share corners with 3 Cd, 2 Zn (Zn–O–Zn 106 to 123°) and 4 B. Through its 4 O, Zn2 shares an edge with 1 Cd, and corners with 3 Cd and 4 B. Through its 4 O, Zn3 shares corners with 4 Zn (Zn–O–Zn 106 to 123°) and 4 B. Through its 3 O, B1 shares an edge with 1 Cd, and corners with 1 Cd and 4 Zn. Through its 3 O, B2 shares corners with 2 Cd and 4 Zn. Through their 3 O, B3 and B4 each share corners with 3 Cd and 4 Zn.", "The formation energy is relative to hcp Cd, hcp Zn, α-rhombohedral B and O₂ molecules.", "No moments survive from a start with parallel spins.", "The band gap is direct, at Γ."]}, "run_times": {"relaxation_and_ground_state": ["The learned potential PET-MAD, first guess at the structure, which DFT may not use (22 atoms): 14 s on 4 vCPUs (AMD EPYC).", "r²SCAN single point, 3 runs (22 atoms): from 23 s (48 k-points, spin-polarised) to 30 s (168 k-points) on 16 vCPUs (Intel Xeon), summing to 79 s.", "r²SCAN relaxation, 2 runs (22 atoms): 16 s (48 k-points, 5 steps) and 19 s (30 k-points, 6 steps) on 16 vCPUs (Intel Xeon).", "r²SCAN single point with band energies, 2 runs (22 atoms, 48 k-points): 10 s (bands at 7 k-points) and 15 s (bands at 154 k-points) on 16 vCPUs.", "Together these used 38 vCPU-minutes."]}}